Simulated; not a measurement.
{"formula": "Ba8Ni6N7", "space_group": "C2/c", "property": "effective masses", "method": {"name": "r²SCAN without spin–orbit coupling or phonons, as the bare bands' conductivity masses, averaged over each edge's carriers at 300 K", "program": "The DFT code and BoltzTraP2 26.3.1", "known_error": "We have no test on magnets or on bands as narrow as its electrons', whose masses depend strongly on the functional, and whose real carriers often hop as small polarons."}, "notes": ["A carrier's mass is the harmonic mean over directions.", "The distance to the next band is the least at one k-point, among the states within 0.1 eV of the edge.", "A density-of-states mass is that of one band with both spins which would hold as many carriers.", "The moments are held in their order, which a real crystal may have lost at 300 K. Another order, even of nearly the same energy, can halve or double a heavy mass.", "Coordinates of k are in the reciprocal axes of the conventional cell.", "The remaining notes are on the crystal's structure and ground state.", "r²SCAN can choose the wrong magnetic order, or give one to a crystal that really has none."], "caution": "Some of these results are doubtful; see the notes after them.", "values": {"electron_mass_mₑ": 3.8, "electron_masses_by_direction_mₑ": {"at 8° from c": 2.3, "along b": 4.0, "at 8° from the normal to the bc plane": 9.7}, "electron_density_of_states_mass_mₑ": 3.6, "effective_density_of_conduction_states_at_300_K_per_cm3": 1.7e+20, "conduction_bottom_at": "near k = (0.17, 0.05, 0.09)", "distance_to_the_next_conduction_band_of_its_spin_eV": 0.0, "distance_to_the_conduction_bottom_of_the_other_spin_eV": 0.14, "hole_mass_mₑ": 2.1, "hole_masses_by_direction_mₑ": {"normal to the ab plane": 0.79, "along a": 8.6, "along b": 18}, "hole_density_of_states_mass_mₑ": 4.0, "effective_density_of_valence_states_at_300_K_per_cm3": 2e+20, "valence_top_at": "near k = (0.26, 0.86, −0.41)", "distance_to_the_next_valence_band_of_its_spin_eV": 0.0, "distance_to_the_valence_top_of_the_other_spin_eV": 0.04}, "structure": {"cell": {"a": 9.517, "b": 16.61, "c": 12.004, "beta": 107.03}, "sites": [["Ba", "4e", 0, 0.2473, 0.25], ["Ba", "4e", 0, 0.9177, 0.25], ["Ba", "8f", 0.0651, 0.298, 0.6033], ["Ba", "8f", 0.0855, 0.4678, 0.1429], ["Ba", "8f", 0.207, 0.0896, 0.1001], ["Ni", "8f", 0.1391, 0.0793, 0.3858], ["Ni", "8f", 0.2475, 0.119, 0.6013], ["Ni", "8f", 0.2479, 0.2085, 0.8669], ["N", "4c", 0.25, 0.25, 0], ["N", "4e", 0, 0.0851, 0.25], ["N", "4e", 0, 0.5922, 0.25], ["N", "8f", 0.1946, 0.4418, 0.5001], ["N", "8f", 0.238, 0.1691, 0.7286]], "relaxed_in": "r²SCAN", "starting_structure": "a calculated one from the Materials Project"}, "ground_state": {"method": "r²SCAN", "program": "dft", "energy_above_hull_meV_per_atom": 4, "magnetic_order": "ferrimagnetic"}, "notes_on_the_results": {"notes": ["HSE06 puts the conduction bottom at zone-boundary point k = (0, 1, 0), so the electrons' masses may differ from these.", "HSE06 puts the valence top at zone-boundary point k = (0, 1, 0), so the holes' masses may differ from these.", "The gap of these bands, 0.14 eV, is well under HSE06's, 0.79, but HSE06 can overstate the gaps of such compounds, so either may be the nearer.", "The real crystal may be a metal, without these band edges.", "The remaining notes are on the crystal's structure and ground state.", "In its magnetic order, a distortion shifts atoms by up to 0.02 Å, which is averaged out in the structure that is given.", "Calculated moments can open a gap as narrow as this crystal's in one that is really a metal, as r²SCAN's do in TaSe₂, though a real gap may also be wider."]}, "run_times": {"this_property": ["r²SCAN single point with band energies, 10 runs (42 atoms, 96 k-points, spin-polarised): from 2.9 min (bands at 2 k-points) to 11 min (bands at 199 k-points) on 16 vCPUs (AMD EPYC), summing to 72 min.", "BoltzTraP2, band interpolation and Boltzmann transport (42 atoms, 20 bands, 548 irreducible k-points): 20 s on 4 vCPUs (Intel Xeon).", "Together these used 19 vCPU-hours."]}}